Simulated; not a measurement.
{"formula": "CsTa3O6(SeO3)2", "space_group": "P-3m1", "property": "relaxed structure and ground state", "method": {"name": "PBE+D3", "program": "dft", "in_general": "The crystal is relaxed with density functional theory in a plane-wave PAW code, using PBE+D3, with spin. That is PBE, a GGA functional, with the D3(BJ) correction for dispersion forces. DFT starts from a learned potential's guess (PET-MAD or PET-OMat) where that lies near the starting structure, and from the starting structure too where the guess goes far. A few collinear magnetic orders are tried wherever a moment survives, and the relaxation keeps the starting symmetry unless such an order lowers it. All this is at 0 K, for perfectly ordered crystals, without zero-point energy, spin–orbit coupling or a Hubbard U."}, "structure": {"cell": {"a": 5.575, "c": 10.646}, "sites": [["Cs", "1a", 0, 0, 0], ["Ta", "1b", 0, 0, 0.5], ["Ta", "2d", "1/3", "2/3", 0.3], ["Se", "2d", "1/3", "2/3", 0.7515], ["O", "6i", 0.1659, 0.8341, 0.3913], ["O", "6i", 0.4933, 0.5067, 0.8261]], "relaxed_in": "PBE+D3", "starting_structure": "a measured one from the Crystallography Open Database", "before_relaxation": {"space_group": "P-3m1", "cell": {"a": 5.515, "c": 10.571}, "sites": [["Cs", "1a", 0, 0, 0], ["Ta", "1b", 0, 0, 0.5], ["Ta", "2d", "1/3", "2/3", 0.3004], ["Se", "2d", "1/3", "2/3", 0.7527], ["O", "6i", 0.166, 0.834, 0.3913], ["O", "6i", 0.4934, 0.5066, 0.8253]]}}, "values": {"volume_Å3_per_atom": 15.92, "density_g_per_cm3": 5.94, "formation_energy_eV_per_atom": -2.158, "band_gap_eV": 2.66, "least_direct_gap_eV": 2.66, "magnetic_order": "none"}, "measured": ["Measured at an unlisted temperature: a = 5.515 Å and c = 10.571 Å (Cao et al., Inorganic Chemistry, 2015; COD 4343180). The relaxed volume is 2.9% larger. In the measured cell, the relaxed fractional coordinates put every atom within 0.02 Å of its measured place."], "notes_on_the_results": {"notes": ["Relaxed CsTa₃O₆(SeO₃)₂: space group P-3m1, 18 atoms in the primitive cell, 15.92 Å³ per atom, 5.94 g/cm³", "Neighbours: Cs has 12 O at 3.35 Å. Ta1 has 6 O at 1.98 Å [TaO₆ octahedron]. Ta2 has 6 O (3 at 1.89 and 3 at 2.15 Å) [TaO₆ octahedron, uneven bonds, angles 85 to 96°]. Se has 3 O at 1.74 Å [SeO₃ trigonal pyramid]. O1 has 2 Ta at 1.89 and 1.98 Å (175° apart). O2 has 1 Se at 1.74 Å, 1 Ta at 2.15 Å (Se–O–Ta 114°) and 2 Cs at 3.35 Å. The shortest Ta–Ta distance is 3.86 Å.", "Formation energy: −2.158 eV per atom, from bcc Cs (space group Im-3m), bcc Ta (space group Im-3m), trigonal Se (space group P3_121) and O₂ molecules.", "Magnetism: no moments survive from a start with parallel spins.", "Band gap (PBE+D3): 2.66 eV, direct, at Γ."]}, "run_times": {"this_calculation": ["PBE+D3 single point, 2 runs (18 atoms): 10 s (196 k-points) and 11 s (48 k-points, spin-polarised) on 4 vCPUs (Intel Xeon).", "PBE+D3 relaxation (18 atoms, 48 k-points, 7 steps): 11 s on 4 vCPUs (Intel Xeon).", "PBE+D3 single point with band energies, 2 runs (18 atoms, 36 k-points): 7 s (bands at 3 k-points) and 15 s (bands at 51 k-points) on 4 vCPUs (Intel Xeon).", "s-dftd3, D3 dispersion energies at several volumes (18 atoms): 1 s on 4 vCPUs (Intel Xeon).", "Together these used 3.7 vCPU-minutes."]}}